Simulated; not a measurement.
{"formula": "Am2AlH7", "space_group": "C2/c", "property": "electric field gradients and quadrupole couplings", "method": {"name": "r²SCAN", "program": "dft", "known_error": "In our tests on 74 crystals, none a known magnet or with a U, 83 quadrupole couplings lay typically 10% from the measured ones, but small ones can be far off, and in four salts with nearly degenerate d orbitals Fe's Mössbauer splittings were mostly 1.6 to 3 times too large."}, "notes": ["The gradients are for atoms at rest. Vzz is the tensor's principal value of largest size. A coupling is the size of eQVzz/h, for the isotope's tabulated quadrupole moment Q (Stone, IAEA, INDC(NDS)-0833, 2021). A site's number counts its element's sites in the structure's order.", "Spin–orbit coupling is left out, which can move the gradients at and beside Am. In our tests it moved some heavy elements' by next to nothing, and Bi's in Bi₂Se₃ by over half.", "The gradients are those of the magnetic state, whose order, uneven filling of the orbitals or slight distortion can give a site a gradient or an asymmetry that the structure's symmetry forbids. Where it makes a site's atoms differ, the largest is given. An NQR line leaves out the hyperfine field of that order, which would split it.", "Our tests had no ²H.", "The remaining notes are on the crystal's structure and ground state.", "Nearly all the compounds of Am from which the hull is built are copies of like elements' compounds, so a missing competing phase is likelier than usual.", "A partly filled 5f shell has several states in r²SCAN, and a calculation can end in one that is up to 0.1 eV per atom above the lowest, with another gap and another ranking of the magnetic orders. In our tests, r²SCAN's volumes for metals with moments on americium ran from 4 to 15% too large. In our tests against measurement, r²SCAN bound trivalent americium too weakly, by about 0.8 eV for each Am atom, and tetravalent by 0.4. So it can make americium divalent where it really isn't.", "The ground state's moments on americium are the spins alone, without the orbital moments that spin–orbit coupling brings. In trivalent americium, the usual kind, the orbital moment cancels the spin, so americium may really have no moment.", "r²SCAN puts the filled 5f levels of americium too high and the empty ones too low, so the real gap may be much wider than r²SCAN's.", "r²SCAN can choose the wrong magnetic order, or give one to a crystal that really has none."], "caution": "Some of these results are doubtful; see the notes after them.", "structure": {"cell": {"a": 13.177, "b": 9.418, "c": 7.669, "beta": 115.82}, "sites": [["Am", "8f", 0.0933, 0.1751, 0.0174], ["Am", "8f", 0.1339, 0.4316, 0.4772], ["Al", "8f", 0.1724, 0.1478, 0.6864], ["H", "8f", 0.0606, 0.4, 0.1294], ["H", "8f", 0.0708, 0.0384, 0.6994], ["H", "8f", 0.0814, 0.1836, 0.4461], ["H", "8f", 0.0921, 0.2944, 0.7247], ["H", "8f", 0.2323, 0.2348, 0.3354], ["H", "8f", 0.2407, 0.0002, 0.6605], ["H", "8f", 0.2447, 0.3558, 0.0689]], "relaxed_in": "r²SCAN", "starting_structure": "a guess, made by putting other elements into another crystal's structure, with its cell estimated from like compounds, by learned potentials and a fit to DFT's volumes"}, "values": {"sites": {"Am1": {"Vzz_1e21_V_per_m2": null}, "Am2": {"Vzz_1e21_V_per_m2": null}, "Al": {"Vzz_1e21_V_per_m2": 0.91, "asymmetry": 0.58, "Vzz_axis": "at 21° to the line to its nearest atom, an H", "isotope": "27Al", "quadrupole_coupling_size_MHz": 3.22, "highest_NQR_line_MHz": 0.913}, "H1": {"Vzz_1e21_V_per_m2": 0.063, "asymmetry": 0.62, "isotope": "2H", "quadrupole_coupling_size_MHz": 0.0044, "highest_NQR_line_MHz": 0.004}, "H2": {"Vzz_1e21_V_per_m2": 0.47, "asymmetry": 0.24, "isotope": "2H", "quadrupole_coupling_size_MHz": 0.033, "highest_NQR_line_MHz": 0.026}, "H3": {"Vzz_1e21_V_per_m2": 0.45, "asymmetry": 0.41, "isotope": "2H", "quadrupole_coupling_size_MHz": 0.031, "highest_NQR_line_MHz": 0.027}, "H4": {"Vzz_1e21_V_per_m2": 0.25, "asymmetry": 0.85, "isotope": "2H", "quadrupole_coupling_size_MHz": 0.018, "highest_NQR_line_MHz": 0.017}, "H5": {"Vzz_1e21_V_per_m2": 0.43, "asymmetry": 0.7, "isotope": "2H", "quadrupole_coupling_size_MHz": 0.03, "highest_NQR_line_MHz": 0.028}, "H6": {"Vzz_1e21_V_per_m2": 0.52, "asymmetry": 0.44, "isotope": "2H", "quadrupole_coupling_size_MHz": 0.036, "highest_NQR_line_MHz": 0.031}, "H7": {"Vzz_1e21_V_per_m2": 0.52, "asymmetry": 0.11, "isotope": "2H", "quadrupole_coupling_size_MHz": 0.036, "highest_NQR_line_MHz": 0.028}}}, "ground_state": {"method": "r²SCAN", "program": "dft", "energy_above_hull_meV_per_atom": 0, "magnetic_order": "ferromagnetic"}, "notes_on_the_results": {"notes": ["In 10²¹ V/m², Vzz comes out as +11.4 (asymmetry 0.97) at Am1 and +18.3 (asymmetry 0.38) at Am2. That isn't given as a value, since the f shell may be partly filled, and this calculation can't be relied on for which of its orbitals are filled.", "By Löwdin's projections, Al's p orbital along the axis of Vzz holds 0.61 electrons, and the two across it 0.64 each on average. These counts move charge from anions to cations, so they compare only between sites with like neighbours, and to about 0.03 electron. In our tests an imbalance of under 0.2 electron followed the gradient poorly.", "Where the asymmetry is near 1, Vzz's sign and axis say little.", "The remaining notes are on the crystal's structure and ground state.", "The gap depends on the magnetic order: on the k-points of the final runs in r²SCAN, an order with opposed spins at +18.6 meV per Am has a gap of about 0.4 eV, where the given order has none."]}, "run_times": {"this_property": ["r²SCAN single point with electric field gradients, 2 runs (40 atoms, spin-polarised): 85 s (147 k-points) and 2.9 min (252 k-points) on 16 vCPUs (Intel Xeon).", "r²SCAN single point (40 atoms, 240 k-points, spin-polarised): 2.7 min on 16 vCPUs (Intel Xeon).", "Together these used 1.9 vCPU-hours."]}}